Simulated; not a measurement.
{"formula": "GaAlGe", "space_group": "F-43m", "property": "plasma frequency and Fermi velocity", "method": {"name": "r²SCAN", "program": "The DFT code and BoltzTraP2 26.3.1", "known_error": "In our tests on 28 metals, its plasma frequencies missed the measured ones by 13% in the median and were mostly too high, most of all in the magnets Fe and FeSn, at 1.7 and 2.6 times the measured."}, "notes": ["BoltzTraP2 interpolated the bands from 14190 irreducible k-points. The sums over the Fermi surface are at 300 K, without spin–orbit coupling. The plasma frequency is Drude's, unscreened. All electrons are taken to have one mean free path λ, which isn't calculated. Correlations that make electrons heavier are left out."], "values": {"plasma_frequency_eV": 3.7, "rms_fermi_velocity_1e5_m_per_s": 7.23, "resistivity_times_mean_free_path_1e-16_ohm_m2": 30.3}, "structure": {"cell": {"a": 6.197}, "sites": [["Ga", "4a", 0, 0, 0], ["Al", "4c", 0.25, 0.25, 0.25], ["Ge", "4b", 0.5, 0.5, 0.5]], "relaxed_in": "r²SCAN", "starting_structure": "a calculated one from the Alexandria database"}, "ground_state": {"method": "r²SCAN", "program": "dft", "energy_above_hull_meV_per_atom": 152, "magnetic_order": "none"}, "notes_on_the_results": {"notes": ["On their own k-mesh, these sums have 0.20 states per eV and atom at the Fermi level."]}, "run_times": {"this_property": ["r²SCAN single point with band energies, 10 runs (3 atoms, 7×7×7 k-mesh): from 6 s (bands at 56 k-points) to 18 s (bands at 320 k-points) on 4 vCPUs (Intel Xeon), summing to 2.1 min.", "r²SCAN single point with band energies, 7 runs (3 atoms, 7×7×7 k-mesh): from 10 s (bands at 3,547 k-points) to 23 s (bands at 3,548 k-points) on 16 vCPUs, summing to 1.8 min.", "BoltzTraP2, band interpolation and Boltzmann transport, 5 runs (3 atoms, 3 bands): from 9 s (120 irreducible k-points) to 60 s (1,903 irreducible k-points) on 4 vCPUs (AMD EPYC), summing to 1.9 min.", "BoltzTraP2, band interpolation and Boltzmann transport, 2 runs (3 atoms, 3 bands): 6.7 min (5,216 irreducible k-points) and 39 min (14,190 irreducible k-points) on 32 vCPUs.", "Together these used 25 vCPU-hours."]}}